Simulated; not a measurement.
{"material": "ScPd₂Ga on GaN(0001)", "family": "contacts to nitride semiconductors", "design": {"semiconductor": "GaN", "face": "(0001)", "contact": "ScPd2Ga"}, "name": "ScPd₂Ga on GaN(0001)", "semiconductor": "GaN", "semiconductor_face": "(0001)", "contact": "ScPd2Ga", "contact_structure": "relaxed from COD 1523491", "contact_space_group": "Fm-3m", "spin": "none, so any magnetic order is left out", "terminating_element": null, "segregated_element": null, "method": "Periodic cells of alternating semiconductor and contact, each with two interfaces and its own orientation of the contact, which takes the strain. The learned potential PET-MAD chose each cell's endings and arrangement. Our DFT code then relaxed all but the semiconductor's middle in r²SCAN (PAW, 480 eV). A barrier joins r²SCAN's Fermi level to the bulk's HSE06 band edges through the electrostatic potential in that middle, with spin–orbit coupling in the valence edge. It is the named face's, and the interface energy is the mean of that face's and the opposite one's. The interface energy is against the bulk semiconductor and the strained contact, whose strain energy is the learned potential's, at the chemical potentials given, which are in the middle of any range that is left free, and against the pure element for any added atoms. That with no reservoir has each cell at the potentials that favour it least, of those that the two crystals allow. A relaxation has settled once its forces are under 0.12 eV/Å and the next step promises under 0.03 eV, or once they are under 0.35 eV/Å and two steps have gained under 0.03 eV.", "check_against_measurements": {"summary": "This method failed its comparison with measurements on such contacts. Against published electron barriers of 13 contacts on GaN and AlN, it was 1.16 eV off (root mean square), though studies of n-type and p-type layers differ by more than that among themselves. Within one study, the difference between two contacts was 1.00 eV off, which is worse than the 0.42 eV of predicting none. AlGaN₂, BN, most compounds and interface energies are unchecked. That comparison came before the search was made to favour stoichiometric faces, and a rerun of most of its cases was still worse than predicting none. The calculated gaps of GaN and AlN are 3.15 and 5.61 eV, against a measured 3.43 (Liu et al., MRS Proceedings) and 6.02 (Physical Review B 82, 075208, 2010). So these values are this method's, and aren't known to be a real contact's.", "properties": {}}, "notes": ["on this polar face the barrier is rough, as the potential's slope in the semiconductor's middle is followed in a straight line to the face", "every interface is clean and at 0 K; the search lets the outer 3 to 4 Å of each crystal mix, which for a reactive metal can take up most or all of the contact, as that may be only 11 Å thick", "the search is short and can miss the lowest arrangement, and the barriers have no image lowering or band bending", "the k-mesh is shifted to leave out the zone's centre, so states at a band's very edge aren't sampled; a negative barrier means that the Fermi level lies in the band, and its size is rough", "VASP supplied the band edges' small steps from the k-mesh to the true extrema, and the spin–orbit shift", "in choosing the cells, any more or less N than a stoichiometric face has was priced at whichever end of the semiconductor's range of chemical potentials favours it least", "the search could add or remove outer atoms, so the element that meets the contact needn't be the one that usually ends this face"], "caution": "Some of these results are doubtful; see the notes after them.", "electron_barrier_eV": 0.48, "hole_barrier_eV": 2.67, "hse06_band_gap_eV": 3.15, "interface_energy_J_per_m2": 1.5, "interface_energy_with_no_reservoir_J_per_m2": 2.51, "values_are": "means over the cells", "cells_without_a_result": 0, "barrier_standard_error_eV": 0.27, "barrier_standard_error_is": "from the 0.27 eV by which such a contact's cells usually scatter", "chemical_potentials_against_the_elements_eV": {"Ga": -0.65, "N": -0.65, "Sc": -1.47, "Pd": -0.73}, "cells": [{"contact_face": "(111)", "contact_strains_percent": [-5.9, -5.9], "area_angstrom2": 61.6, "formula": "Ga75N63Pd25Sc16", "electron_barrier_eV": 0.48, "hole_barrier_eV": 2.67, "interface_energy_J_per_m2": 1.5, "rough_electron_barrier_at_the_opposite_face_eV": 0.64, "depth_of_the_deepest_atom_whose_bonding_differs_from_the_bulks_angstrom": 5.5, "k_mesh": [4, 4, 1], "largest_force_eV_per_angstrom": 0.082, "relaxation_settled": true, "thickest_mixed_layer_angstrom": 2.7, "contact_atoms": 53, "contact_atoms_over_3.6_angstrom_from_the_semiconductors": 33, "structure_from_the_learned_potential": {"lattice_angstrom": [[-1.594, 8.284, 0.0], [-6.377, -5.523, 0.0], [2.17, -2.817, 38.525]], "species": ["Pd", "Pd", "Pd", "Pd", "Ga", "Ga", "Ga", "Ga", "Pd", "Pd", "Pd", "Pd", "Sc", "Sc", "Sc", "Sc", "N", "N", "N", "N", "N", "N", "N", "Ga", "Ga", "Ga", "Ga", "Ga", "Ga", "Ga", "N", "N", "N", "N", "N", "N", "N", "Ga", "Ga", "Ga", "Ga", "Ga", "Ga", "Ga", "N", "N", "N", "N", "N", "N", "N", "Ga", "Ga", "Ga", "Ga", "Ga", "Ga", "Ga", "N", "N", "N", "N", "N", "N", "N", "Ga", "Ga", "Ga", "Ga", "Ga", "Ga", "Ga", "N", "N", "N", "N", "N", "N", "N", "Ga", "Ga", "Ga", "Ga", "Ga", "Ga", "Ga", "N", "N", "N", "N", "N", "N", "N", "Ga", "Ga", "Ga", "Ga", "Ga", "Ga", "Ga", "N", "N", "N", "N", "N", "N", "N", "Ga", "Ga", "Ga", "Ga", "Ga", "Ga", "Ga", "N", "N", "N", "Ga", "Ga", "Ga", "N", "Ga", "Ga", "Ga", "Ga", "N", "N", "N", "N", "N", "N", "N", "Ga", "Ga", "Ga", "Ga", "Ga", "Ga", "Sc", "N", "N", "N", "Pd", "Sc", "Sc", "Sc", "Ga", "Pd", "Pd", "Pd", "Pd", "Ga", "Ga", "Ga", "Ga", "Pd", "Pd", "Pd", "Pd", "Sc", "Sc", "Sc", "Sc", "Pd", "Pd", "Pd", "Pd", "Ga", "Ga", "Ga", "Ga", "Pd", "Pd", "Pd", "Pd", "Sc", "Sc", "Sc", "Sc"], "cartesian_positions_angstrom": [[-8.026, 2.873, -15.993], [-4.107, 1.472, -14.932], [-4.896, 5.623, -15.258], [-7.33, -1.282, -15.712], [-4.983, -0.855, -14.552], [-5.75, 3.316, -14.501], [-2.537, 6.11, -14.694], [-1.641, 1.903, -14.841], [-5.745, -3.152, -14.037], [-6.625, 1.006, -14.081], [-2.502, -0.345, -13.858], [-3.232, 3.8, -13.836], [-8.128, 2.848, -12.791], [-4.703, 1.009, -12.069], [-3.206, -2.482, -12.3], [-7.212, -1.476, -12.48], [-6.346, -0.039, -10.837], [-4.665, -2.776, -10.738], [-3.26, 0.029, -10.797], [-4.77, 2.64, -10.727], [-3.281, 5.517, -10.758], [-1.516, 2.886, -10.76], [-8.002, 2.78, -10.704], [-1.651, -0.898, -10.098], [-6.323, -3.63, -10.116], [-6.444, 1.831, -10.038], [-4.788, -0.976, -9.991], [-1.667, 4.691, -9.987], [-3.052, 1.901, -10.058], [-4.773, 4.452, -9.964], [-6.364, -3.669, -8.147], [-1.609, -0.917, -8.144], [-6.384, 1.831, -8.11], [-4.784, -0.923, -8.081], [-3.154, 1.848, -8.121], [-1.602, 4.632, -8.083], [-4.777, 4.569, -8.06], [-7.983, 2.774, -7.482], [-4.784, -2.775, -7.442], [-6.375, 0.006, -7.431], [-3.179, 0.009, -7.458], [-4.77, 2.728, -7.442], [-1.57, 2.769, -7.458], [-3.202, 5.544, -7.438], [-4.782, -2.764, -5.509], [-6.376, 0.0, -5.503], [-3.186, 0.002, -5.518], [-4.78, 2.751, -5.509], [-0.002, 0.004, -5.534], [-1.59, 2.764, -5.52], [-3.19, 5.528, -5.506], [-6.377, -3.682, -4.862], [-1.595, 4.603, -4.861], [-4.778, -0.92, -4.862], [-6.381, 1.844, -4.862], [-1.591, -0.914, -4.862], [-3.182, 1.841, -4.862], [-4.782, 4.598, -4.862], [-6.377, -3.682, -2.917], [-1.594, 4.602, -2.917], [-4.783, -0.92, -2.917], [-6.377, 1.841, -2.917], [-1.594, -0.92, -2.917], [-3.188, 1.841, -2.917], [-4.783, 4.602, -2.917], [-4.783, -2.761, -2.277], [-6.377, 0.0, -2.277], [-3.188, 0.0, -2.277], [-4.783, 2.761, -2.277], [0.0, 0.0, -2.277], [-1.594, 2.761, -2.277], [-3.188, 5.522, -2.277], [-4.783, -2.761, -0.32], [-6.377, 0.0, -0.32], [-3.188, 0.0, -0.32], [-4.783, 2.761, -0.32], [0.0, 0.0, -0.32], [-1.594, 2.761, -0.32], [-3.188, 5.522, -0.32], [-6.377, -3.682, 0.32], [-1.594, 4.602, 0.32], [-4.783, -0.92, 0.32], [-6.377, 1.841, 0.32], [-1.594, -0.92, 0.32], [-3.188, 1.841, 0.32], [-4.783, 4.602, 0.32], [-6.377, -3.682, 2.277], [-1.594, 4.602, 2.277], [-4.783, -0.92, 2.277], [-6.377, 1.841, 2.277], [-1.594, -0.92, 2.277], [-3.188, 1.841, 2.277], [-4.783, 4.602, 2.277], [-4.783, -2.761, 2.917], [-6.377, 0.0, 2.917], [-3.188, 0.0, 2.917], [-4.783, 2.761, 2.917], [0.0, 0.0, 2.917], [-1.594, 2.761, 2.917], [-3.188, 5.522, 2.917], [-4.731, -2.759, 4.838], [-6.351, 0.046, 4.84], [-3.16, -0.015, 4.937], [-4.823, 2.752, 4.926], [-0.058, 0.021, 4.939], [-1.638, 2.738, 4.857], [-3.159, 5.503, 4.946], [-6.387, -3.617, 5.567], [-1.532, 4.56, 5.57], [-4.778, -0.918, 5.179], [-6.449, 1.879, 5.571], [-1.596, -0.966, 5.664], [-3.228, 1.83, 5.538], [-4.753, 4.583, 5.576], [-5.013, 4.516, 7.562], [-6.617, 1.698, 7.566], [-3.343, 1.737, 7.539], [-5.254, -2.959, 7.715], [-1.739, 2.684, 8.022], [-6.787, -0.302, 7.723], [-1.789, -1.054, 7.695], [-5.005, 2.637, 8.187], [-1.787, 8.041, 8.512], [-3.555, 5.417, 8.512], [-3.38, -0.078, 8.35], [-6.656, -3.818, 8.756], [-5.096, -1.102, 8.356], [-1.861, 4.442, 8.756], [-5.051, 2.615, 10.095], [-8.172, 2.483, 10.538], [-3.587, 5.391, 10.534], [-3.447, -0.056, 10.346], [-6.674, -3.822, 10.663], [-1.833, 4.481, 10.67], [-5.084, -1.135, 10.407], [-4.985, 4.262, 11.17], [-6.514, 1.796, 11.175], [-3.666, 1.684, 11.133], [-1.933, -1.028, 11.353], [-1.903, 2.61, 11.353], [-6.566, -0.191, 11.317], [-5.051, -2.909, 11.317], [-5.073, 2.55, 13.174], [-2.361, 2.896, 13.366], [-6.04, -0.008, 13.374], [-5.082, -3.517, 13.341], [-1.861, -1.332, 14.062], [-4.232, 4.719, 14.7], [-7.442, 1.979, 14.678], [-3.451, 0.586, 14.525], [-6.614, -2.063, 14.978], [-1.752, 5.263, 15.828], [-4.278, -1.574, 15.801], [-1.074, 1.016, 15.533], [-5.113, 2.18, 15.773], [-2.68, 2.881, 16.121], [-5.02, -4.028, 16.106], [-5.861, 0.086, 17.086], [-1.871, -1.323, 16.631], [-4.338, 4.501, 17.489], [-7.481, 2.217, 17.714], [-3.261, 0.744, 17.638], [-6.722, -2.479, 17.781], [-1.054, 1.023, 19.375], [-4.259, -1.748, 18.605], [-1.876, 5.189, 18.616], [-5.141, 2.29, 18.917], [-1.85, -1.308, 19.525], [-5.096, -3.979, 19.972], [-2.606, 2.903, 19.815], [-6.002, -0.114, 19.808], [-4.27, 4.696, 20.136], [-7.416, 1.884, 20.798], [-3.592, 0.484, 20.401], [-6.756, -2.291, 21.165], [-4.906, 2.488, 21.733], [-2.179, 5.18, 21.839], [-4.004, -1.798, 21.71], [-1.359, 0.781, 22.015]]}, "structure_relaxed_in_r2scan": {"lattice_angstrom": [[-1.594, 8.284, 0.0], [-6.377, -5.523, 0.0], [2.158, -2.817, 38.434]], "species": ["Pd", "Pd", "Pd", "Pd", "Ga", "Ga", "Ga", "Ga", "Pd", "Pd", "Pd", "Pd", "Sc", "Sc", "Sc", "Sc", "N", "N", "N", "N", "N", "N", "N", "Ga", "Ga", "Ga", "Ga", "Ga", "Ga", "Ga", "N", "N", "N", "N", "N", "N", "N", "Ga", "Ga", "Ga", "Ga", "Ga", "Ga", "Ga", "N", "N", "N", "N", "N", "N", "N", "Ga", "Ga", "Ga", "Ga", "Ga", "Ga", "Ga", "N", "N", "N", "N", "N", "N", "N", "Ga", "Ga", "Ga", "Ga", "Ga", "Ga", "Ga", "N", "N", "N", "N", "N", "N", "N", "Ga", "Ga", "Ga", "Ga", "Ga", "Ga", "Ga", "N", "N", "N", "N", "N", "N", "N", "Ga", "Ga", "Ga", "Ga", "Ga", "Ga", "Ga", "N", "N", "N", "N", "N", "N", "N", "Ga", "Ga", "Ga", "Ga", "Ga", "Ga", "Ga", "N", "N", "N", "Ga", "Ga", "Ga", "N", "Ga", "Ga", "Ga", "Ga", "N", "N", "N", "N", "N", "N", "N", "Ga", "Ga", "Ga", "Ga", "Ga", "Ga", "Sc", "N", "N", "N", "Pd", "Sc", "Sc", "Sc", "Ga", "Pd", "Pd", "Pd", "Pd", "Ga", "Ga", "Ga", "Ga", "Pd", "Pd", "Pd", "Pd", "Sc", "Sc", "Sc", "Sc", "Pd", "Pd", "Pd", "Pd", "Ga", "Ga", "Ga", "Ga", "Pd", "Pd", "Pd", "Pd", "Sc", "Sc", "Sc", "Sc"], "cartesian_positions_angstrom": [[-8.064, 2.851, -15.94], [-4.118, 1.455, -14.872], [-4.908, 5.576, -15.361], [-7.348, -1.305, -15.61], [-4.978, -0.899, -14.544], [-5.787, 3.288, -14.591], [-2.558, 6.075, -14.689], [-1.654, 1.869, -14.799], [-5.742, -3.179, -14.014], [-6.63, 0.976, -14.044], [-2.521, -0.402, -13.87], [-3.279, 3.793, -13.778], [-8.132, 2.821, -12.798], [-4.683, 1.005, -12.083], [-3.231, -2.542, -12.38], [-7.24, -1.488, -12.516], [-6.348, -0.038, -10.801], [-4.667, -2.78, -10.704], [-3.264, 0.041, -10.74], [-4.77, 2.645, -10.706], [-3.287, 5.512, -10.739], [-1.525, 2.885, -10.739], [-8.008, 2.771, -10.702], [-1.662, -0.91, -10.113], [-6.329, -3.634, -10.136], [-6.441, 1.828, -10.049], [-4.789, -0.978, -9.996], [-1.664, 4.692, -10.001], [-3.062, 1.901, -10.047], [-4.773, 4.464, -9.971], [-6.368, -3.672, -8.136], [-1.61, -0.92, -8.129], [-6.387, 1.832, -8.1], [-4.788, -0.925, -8.062], [-3.159, 1.849, -8.096], [-1.603, 4.63, -8.075], [-4.778, 4.57, -8.047], [-7.987, 2.772, -7.492], [-4.787, -2.778, -7.453], [-6.378, 0.005, -7.442], [-3.181, 0.004, -7.468], [-4.776, 2.729, -7.45], [-1.57, 2.77, -7.466], [-3.202, 5.54, -7.447], [-4.783, -2.765, -5.501], [-6.378, 0.001, -5.496], [-3.187, 0.001, -5.511], [-4.782, 2.75, -5.501], [-0.003, 0.002, -5.525], [-1.589, 2.765, -5.511], [-3.191, 5.527, -5.499], [-6.377, -3.684, -4.871], [-1.596, 4.603, -4.868], [-4.78, -0.921, -4.871], [-6.384, 1.843, -4.87], [-1.593, -0.916, -4.871], [-3.183, 1.839, -4.87], [-4.783, 4.597, -4.871], [-6.377, -3.682, -2.917], [-1.594, 4.602, -2.917], [-4.783, -0.92, -2.917], [-6.377, 1.841, -2.917], [-1.594, -0.92, -2.917], [-3.188, 1.841, -2.917], [-4.783, 4.602, -2.917], [-4.783, -2.761, -2.277], [-6.377, 0.0, -2.277], [-3.188, 0.0, -2.277], [-4.783, 2.761, -2.277], [0.0, 0.0, -2.277], [-1.594, 2.761, -2.277], [-3.188, 5.522, -2.277], [-4.783, -2.761, -0.32], [-6.377, 0.0, -0.32], [-3.188, 0.0, -0.32], [-4.783, 2.761, -0.32], [0.0, 0.0, -0.32], [-1.594, 2.761, -0.32], [-3.188, 5.522, -0.32], [-6.377, -3.682, 0.32], [-1.594, 4.602, 0.32], [-4.783, -0.92, 0.32], [-6.377, 1.841, 0.32], [-1.594, -0.92, 0.32], [-3.188, 1.841, 0.32], [-4.783, 4.602, 0.32], [-6.377, -3.682, 2.277], [-1.594, 4.602, 2.277], [-4.783, -0.92, 2.277], [-6.377, 1.841, 2.277], [-1.594, -0.92, 2.277], [-3.188, 1.841, 2.277], [-4.783, 4.602, 2.277], [-4.783, -2.761, 2.917], [-6.377, 0.0, 2.917], [-3.188, 0.0, 2.917], [-4.783, 2.761, 2.917], [0.0, 0.0, 2.917], [-1.594, 2.761, 2.917], [-3.188, 5.522, 2.917], [-4.715, -2.754, 4.814], [-6.334, 0.055, 4.814], [-3.164, -0.013, 4.927], [-4.823, 2.747, 4.913], [-0.061, 0.004, 4.905], [-1.629, 2.742, 4.869], [-3.174, 5.503, 4.916], [-6.365, -3.64, 5.578], [-1.534, 4.585, 5.58], [-4.784, -0.922, 5.213], [-6.458, 1.867, 5.572], [-1.603, -0.975, 5.659], [-3.225, 1.832, 5.548], [-4.762, 4.579, 5.578], [-5.022, 4.493, 7.551], [-6.654, 1.694, 7.554], [-3.397, 1.707, 7.54], [-5.29, -3.014, 7.687], [-1.87, 2.614, 8.209], [-6.84, -0.315, 7.694], [-1.821, -1.074, 7.68], [-5.054, 2.622, 8.199], [-1.823, 8.025, 8.513], [-3.584, 5.395, 8.517], [-3.428, -0.12, 8.341], [-6.707, -3.83, 8.757], [-5.135, -1.136, 8.292], [-1.887, 4.411, 8.756], [-5.083, 2.597, 10.093], [-8.206, 2.449, 10.517], [-3.636, 5.379, 10.511], [-3.5, -0.082, 10.312], [-6.695, -3.857, 10.678], [-1.881, 4.473, 10.681], [-5.133, -1.156, 10.406], [-5.007, 4.238, 11.206], [-6.548, 1.784, 11.195], [-3.726, 1.644, 11.164], [-1.973, -1.05, 11.331], [-1.948, 2.58, 11.324], [-6.608, -0.214, 11.309], [-5.091, -2.921, 11.306], [-5.122, 2.544, 13.166], [-2.388, 2.873, 13.342], [-6.096, -0.024, 13.378], [-5.107, -3.504, 13.339], [-1.904, -1.322, 14.038], [-4.251, 4.718, 14.642], [-7.49, 1.964, 14.644], [-3.506, 0.573, 14.455], [-6.658, -2.077, 14.977], [-1.812, 5.246, 15.825], [-4.321, -1.585, 15.783], [-1.127, 0.99, 15.493], [-5.168, 2.143, 15.749], [-2.732, 2.843, 16.076], [-5.066, -4.045, 16.098], [-5.923, 0.038, 17.046], [-1.921, -1.327, 16.574], [-4.354, 4.494, 17.431], [-7.53, 2.186, 17.665], [-3.307, 0.721, 17.612], [-6.793, -2.506, 17.75], [-1.108, 1.001, 19.305], [-4.309, -1.789, 18.57], [-1.904, 5.132, 18.649], [-5.152, 2.289, 18.824], [-1.912, -1.329, 19.415], [-5.15, -4.009, 19.934], [-2.656, 2.862, 19.86], [-6.016, -0.147, 19.774], [-4.321, 4.671, 20.079], [-7.465, 1.852, 20.642], [-3.627, 0.475, 20.396], [-6.793, -2.338, 21.094], [-5.004, 2.483, 21.648], [-2.226, 5.198, 21.741], [-4.03, -1.836, 21.637], [-1.344, 0.704, 21.945]]}}], "notes_on_the_results": {"notes": ["in its cell the two crystals have mixed, so the interface isn't abrupt: the barrier there is that of the mixed layer found, and not of the contact's own crystal and face, and the interface energy includes the heat of that reaction, as far as this thin cell and short search let it go", "the search could add or remove atoms at the chemical potentials given, as if from a reservoir, and the interface energy includes what that gained; had the two crystals been their only source, with pure elements left over, the same cells would give 2.51 J/m², or less if those elements reacted in turn"]}, "run_times": ["structure search with the learned potential PET-MAD (179 atoms): 891 s on 16 vCPUs (AMD EPYC).", "r²SCAN relaxation in our DFT code (179 atoms): 388 s on 16 vCPUs (AMD EPYC).", "r²SCAN single point in our DFT code (179 atoms): 994 s on 16 vCPUs (AMD EPYC)."]}